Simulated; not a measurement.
{"formula": "CaAuGe", "space_group": "Pnma", "property": "Mössbauer parameters", "of": {"nucleus": "197Au"}, "method": {"name": "r²SCAN", "program": "dft", "known_error": "Those of linear gold(I) were 11 to 38% too small, and those of square-planar gold(III) up to 1.9 mm/s off, most of all where the measured one is near zero."}, "notes": ["Spin–orbit coupling is left out, which can move the gradients at and beside Au. In our tests it moved some heavy elements' by next to nothing, and Bi's in Bi₂Se₃ by over half.", "The line was fitted to shifts from −1.47 to +2.45 mm/s, so one outside that range may be further off."], "caution": "The crystal's structure or ground state is in some doubt; see the notes after the results.", "values": {"sites": {"Au1": {"isomer_shift_mm_per_s": null, "quadrupole_splitting_mm_per_s": 4.13, "Vzz_1e21_V_per_m2": 38.9, "asymmetry": 0.03, "Vzz_axis": "at 84° to its shortest bond (to Ge)"}, "Au2": {"isomer_shift_mm_per_s": null, "quadrupole_splitting_mm_per_s": 4.54, "Vzz_1e21_V_per_m2": 42.7, "asymmetry": 0.12, "Vzz_axis": "at 89° to its shortest bond (to Ge)"}, "Au3": {"isomer_shift_mm_per_s": null, "quadrupole_splitting_mm_per_s": 2.18, "Vzz_1e21_V_per_m2": 20.3, "asymmetry": 0.26, "Vzz_axis": "at 86° to its shortest bond (to Ge)"}}}, "structure": {"cell": {"a": 21.61, "b": 4.516, "c": 7.751}, "sites": [["Ca", "4c", 0.0008, 0.25, 0.2174], ["Ca", "4c", 0.1663, 0.25, 0.2923], ["Ca", "4c", 0.3328, 0.25, 0.2084], ["Au", "4c", 0.0942, 0.25, 0.9175], ["Au", "4c", 0.2383, 0.25, 0.9136], ["Au", "4c", 0.432, 0.25, 0.9172], ["Ge", "4c", 0.0693, 0.25, 0.5913], ["Ge", "4c", 0.2718, 0.25, 0.5836], ["Ge", "4c", 0.3962, 0.25, 0.5867]], "relaxed_in": "r²SCAN", "starting_structure": "a measured one from the Crystallography Open Database"}, "ground_state": {"method": "r²SCAN", "program": "dft", "energy_above_hull_meV_per_atom": 0, "magnetic_order": "none"}, "notes_on_the_results": {"notes": ["The parameters are for atoms at rest. Velocities are for the γ ray of 77.3 keV. The splitting has the sign of eQVzz, for the ground level's tabulated quadrupole moment Q of +547 mb (Stone, IAEA, INDC(NDS)-0833, 2021). A site's number counts its element's sites in the structure's order.", "At Au1 the isomer shift comes out as +4.06 mm/s.", "At Au2 the isomer shift comes out as +4.07 mm/s.", "At Au3 the isomer shift comes out as +3.73 mm/s.", "By Löwdin's projections in the DFT code, Au1's d orbitals hold 9.61 electrons, and dxy + dx²−y² − (dxz + dyz)/2 − dz² is −0.06, with z along the axis of Vzz; Au2's d orbitals hold 9.62 electrons, and dxy + dx²−y² − (dxz + dyz)/2 − dz² is −0.05, with z along the axis of Vzz; Au3's d orbitals hold 9.60 electrons, and dxy + dx²−y² − (dxz + dyz)/2 − dz² is −0.04, with z along the axis of Vzz. These counts move charge from anions to cations, so they compare only between sites with like neighbours, and to about 0.03 electron. A positive imbalance makes Vzz more positive, but uneven p orbitals, which aren't counted, often outweigh it.", "The isomer shift is against a source in Pt, from the density at the nucleus by a straight line that is fitted to the measured shifts of 12 sites. It misses those by nearly a fifth of their range, so the shift isn't given as a value.", "The remaining notes are on the crystal's structure and ground state.", "Learned potentials relaxed some other structures of this formula and put them higher, and DFT didn't calculate them, so one may still be lower."]}, "run_times": {"this_property": ["r²SCAN single point with electric field gradients (36 atoms, 140 k-points): 58 s on 16 vCPUs (Intel Xeon).", "r²SCAN single point with electric field gradients on a coarser k-mesh as a check (36 atoms, 80 k-points): 3.0 min on 4 vCPUs (Intel Xeon).", "r²SCAN single point (36 atoms, 140 k-points): 98 s on 16 vCPUs (AMD EPYC).", "Together these used 54 vCPU-minutes."]}}